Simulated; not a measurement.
{"formula": "Ba2RuO3", "space_group": "Immm", "property": "electric field gradients and quadrupole couplings", "method": {"name": "r²SCAN", "program": "dft", "known_error": "In our tests on 74 crystals, none a known magnet or with a U, 83 quadrupole couplings lay typically 10% from the measured ones, but small ones can be far off, and in four salts with nearly degenerate d orbitals Fe's Mössbauer splittings were mostly 1.6 to 3 times too large."}, "notes": ["The gradients are for atoms at rest. Vzz is the tensor's principal value of largest size. A coupling is the size of eQVzz/h, for the isotope's tabulated quadrupole moment Q (Stone, IAEA, INDC(NDS)-0833, 2021). A site's number counts its element's sites in the structure's order.", "The gradients are those of the magnetic state, whose order, uneven filling of the orbitals or slight distortion can give a site a gradient or an asymmetry that the structure's symmetry forbids. Where it makes a site's atoms differ, the largest is given. An NQR line leaves out the hyperfine field of that order, which would split it.", "The remaining notes are on the crystal's structure and ground state.", "r²SCAN can choose the wrong magnetic order, or give one to a crystal that really has none."], "caution": "Some of these results are doubtful; see the notes after them.", "values": {"sites": {"Ba": {"Vzz_1e21_V_per_m2": -6.42, "asymmetry": 0.1, "isotope": "137Ba", "quadrupole_coupling_size_MHz": 36.6, "highest_NQR_line_MHz": 18.4}, "Ru": {"Vzz_1e21_V_per_m2": 11.7, "asymmetry": 0.25, "isotope": "101Ru", "quadrupole_coupling_size_MHz": 130, "highest_NQR_line_MHz": 38.4}, "O1": {"Vzz_1e21_V_per_m2": 5.8, "asymmetry": 0.84, "Vzz_axis": "along a (towards a neighbouring Ru)", "isotope": "17O", "quadrupole_coupling_size_MHz": 3.59, "highest_NQR_line_MHz": 0.975}, "O2": {"Vzz_1e21_V_per_m2": 5.62, "asymmetry": 0.09, "Vzz_axis": "along c (towards a neighbouring Ru)", "isotope": "17O", "quadrupole_coupling_size_MHz": 3.48, "highest_NQR_line_MHz": 1.04}}}, "structure": {"cell": {"a": 3.923, "b": 4.001, "c": 13.444}, "sites": [["Ba", "4i", 0, 0, 0.3534], ["Ru", "2a", 0, 0, 0], ["O", "2b", 0, 0.5, 0.5], ["O", "4i", 0, 0, 0.1542]], "relaxed_in": "r²SCAN", "starting_structure": "a calculated one from the Open Quantum Materials Database"}, "ground_state": {"method": "r²SCAN", "program": "dft", "energy_above_hull_meV_per_atom": 87, "magnetic_order": "antiferromagnetic"}, "notes_on_the_results": {"notes": ["By Löwdin's projections, O1's p orbital along the axis of Vzz holds 1.55 electrons, and the two across it 1.68 each on average; O2's p orbital along the axis of Vzz holds 1.57 electrons, and the two across it 1.70 each on average. These counts move charge from anions to cations, so they compare only between sites with like neighbours, and to about 0.03 electron. In our tests an imbalance of under 0.2 electron followed the gradient poorly.", "Where the asymmetry is near 1, Vzz's sign and axis say little.", "The remaining notes are on the crystal's structure and ground state.", "In its magnetic order, a distortion strains the crystal by up to 1.4% and shifts atoms by up to 0.05 Å, which is averaged out in the structure that is given.", "Without a U, the gap in r²SCAN of a compound with moments on an open d shell can be several times too narrow.", "The ground state leaves out spin–orbit coupling, which is strong on Ru, and can change or remove the moments, and with them the order and any gap."]}, "run_times": {"this_property": ["r²SCAN single point with electric field gradients (12 atoms, 240 k-points, spin-polarised): 32 s on 16 vCPUs (AMD EPYC).", "r²SCAN single point (12 atoms, 240 k-points, spin-polarised): 38 s on 16 vCPUs (AMD EPYC).", "Together these used 19 vCPU-minutes."]}}